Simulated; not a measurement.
{"formula": "LiHo3Ge2O8F2", "space_group": "C2/c", "property": "electric field gradients and quadrupole couplings", "method": {"name": "r²SCAN", "program": "our DFT code", "known_error": "In our tests on 74 crystals, 83 quadrupole couplings of various elements lay typically 10% from the measured ones, and within 25% four times in five, though small ones can be far off."}, "notes": ["The gradients are for atoms at rest. Vzz is the tensor's principal value of largest size. A coupling is the size of eQVzz/h, for the isotope's tabulated quadrupole moment Q (Stone, IAEA, INDC(NDS)-0833, 2021). A site's number counts its element's sites in the structure's order.", "Any hyperfine field from the 4f moments of Ho is left out.", "The remaining notes are on the crystal's structure and ground state.", "Ho is calculated as trivalent, with its 4f electrons held in the core, so their moment and levels are left out. Its PAW file is pslibrary's, regenerated with an added f projector that was set by agreement with VASP.", "The gap in r²SCAN is usually too narrow, but the 4f levels that are left out, above all Pr's and Tb's, can really lie inside a wide gap, and make the real one narrower still."], "values": {"sites": {"Li": {"Vzz_1e21_V_per_m2": 0.3, "asymmetry": 0.14, "Vzz_axis": "at 88° to its shortest bond (to O)", "isotope": "7Li", "quadrupole_coupling_size_MHz": 0.292, "highest_NQR_line_MHz": 0.146}, "Ho1": {"Vzz_1e21_V_per_m2": null}, "Ho2": {"Vzz_1e21_V_per_m2": null}, "Ge": {"Vzz_1e21_V_per_m2": 7.22, "asymmetry": 0.45, "isotope": "73Ge", "quadrupole_coupling_size_MHz": 34.2, "highest_NQR_line_MHz": 5.61}, "O1": {"Vzz_1e21_V_per_m2": 6.61, "asymmetry": 0.24, "isotope": "17O", "quadrupole_coupling_size_MHz": 4.09, "highest_NQR_line_MHz": 1.21}, "O2": {"Vzz_1e21_V_per_m2": 9.49, "asymmetry": 0.24, "isotope": "17O", "quadrupole_coupling_size_MHz": 5.87, "highest_NQR_line_MHz": 1.74}, "O3": {"Vzz_1e21_V_per_m2": 8.58, "asymmetry": 0.09, "isotope": "17O", "quadrupole_coupling_size_MHz": 5.31, "highest_NQR_line_MHz": 1.59}, "O4": {"Vzz_1e21_V_per_m2": 8.7, "asymmetry": 0.22, "isotope": "17O", "quadrupole_coupling_size_MHz": 5.38, "highest_NQR_line_MHz": 1.6}, "F": {"Vzz_1e21_V_per_m2": 3.6, "asymmetry": 0.71}}}, "structure": {"cell": {"a": 17.533, "b": 5.04, "c": 11.574, "beta": 130.71}, "sites": [["Li", "4c", 0.25, 0.25, 0], ["Ho", "4e", 0, 0.7104, 0.25], ["Ho", "8f", 0.1212, 0.2939, 0.1496], ["Ge", "8f", 0.1455, 0.2645, 0.4901], ["O", "8f", 0.0329, 0.4229, 0.4283], ["O", "8f", 0.1321, 0.0796, 0.9756], ["O", "8f", 0.1556, 0.4313, 0.3665], ["O", "8f", 0.2285, 0.4055, 0.6712], ["F", "8f", 0.0701, 0.0929, 0.6676]], "relaxed_in": "r²SCAN", "starting_structure": "a measured one from the Crystallography Open Database"}, "ground_state": {"method": "r²SCAN", "program": "our DFT code", "energy_above_hull_meV_per_atom": 7, "magnetic_order_without_4f_moments": "none"}, "notes_on_the_results": {"notes": ["In 10²¹ V/m², Vzz comes out as −20.1 (asymmetry 0.18) at Ho1 and +15.6 (asymmetry 0.33) at Ho2. That isn't given as a value, since the 4f electrons are frozen as a round shell, which leaves out their own gradient.", "Among the atoms of Li, Vzz lies along 2 different directions."]}, "run_times": {"this_property": ["Our DFT code, r²SCAN single point with electric field gradients (32 atoms, 120 k-points): 18 s on 16 vCPUs (AMD EPYC)."]}}